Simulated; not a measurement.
{"formula": "Sr4Pd5PtP6", "space_group": "Immm", "property": "Bader charges", "method": {"name": "r²SCAN, with Bader's analysis of the density", "program": "our DFT code", "known_error": "In our tests on over 100 crystals, our DFT code's and VASP's mean charges of an element differed by 0.01 e in the median, and by about 0.3 e at most, in perchlorates, where our DFT code's match a calculation with all the electrons."}, "notes": ["Sites are numbered by element in the order of the structure's list, and are given only where an element's atoms differ by 0.05 e or more.", "A Bader charge is not an oxidation state: in a salt it's usually smaller, and in an alloy it also counts how the atoms share the space.", "Our own script averages the atoms' charges, and gives any maximum of the density on a bond between two like atoms of a non-metal or metalloid to those atoms.", "Electrons between the atoms, as in an electride, count as an atom's unless the density has a maximum there.", "The values leave out spin–orbit coupling."], "values": {"mean_charges_e": {"Sr": 1.42, "Pd": -0.34, "Pt": -0.46, "P": -0.58}, "charges_of_unlike_sites_e": {"Pd1": -0.14, "Pd2": -0.56, "Pd3": -0.22, "P1": -0.81, "P2": -0.46, "P3": -0.48}, "mean_basin_volumes_Å3": {"Sr": 17.2, "Pd": 19.7, "Pt": 20.7, "P": 19.5}}, "structure": {"cell": {"a": 4.232, "b": 4.191, "c": 34.386}, "sites": [["Sr", "4i", 0, 0, 0.3225], ["Sr", "4j", 0.5, 0, 0.4273], ["Pd", "2a", 0, 0, 0], ["Pd", "4j", 0.5, 0, 0.1098], ["Pd", "4j", 0.5, 0, 0.2495], ["Pt", "2c", 0.5, 0.5, 0], ["P", "4i", 0, 0, 0.1456], ["P", "4i", 0, 0, 0.2113], ["P", "4j", 0.5, 0, 0.0401]], "relaxed_in": "r²SCAN", "starting_structure": "a calculated one, made by putting other elements into a structure from the Materials Project or the Crystallography Open Database and relaxing it with the learned potential PET-OMat"}, "ground_state": {"method": "r²SCAN", "program": "our DFT code", "energy_above_hull_meV_per_atom": 24, "magnetic_order": "none"}, "run_times": {"this_property": ["Our DFT code, r²SCAN single point with Bader charges (16 atoms, 288 k-points): 19 s on 16 vCPUs (AMD EPYC)."]}}